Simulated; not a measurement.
{"formula": "PdCu3N", "space_group": "Pm-3m", "property": "surface energy and work function", "of": {"face": "(1 1 0)", "termination": "half a plane of Cu, with PdCuN at 1.36 Å beneath it as cut"}, "method": {"name": "r²SCAN on a slab", "program": "dft", "known_error": "In our r²SCAN tests, work functions were 0.2 eV too low on average and up to 0.7 (37 faces of 16 crystals), and five elements' mean surface energies within 21% of measurement; compounds' are untested."}, "notes": ["The surface stress is rough: in our test on one face of a metal, it went from 0.8 to 1.9 N/m with the mesh and the thickness.", "The cut leaves half of one plane on each side, and a face that ends in a whole plane can have very different values.", "The cut breaks 28.7 Cu–Cu (2.72 Å), 28.7 Pd–Cu (2.72 Å) and 9.6 Cu–N (1.92 Å) bonds per nm², for the two new faces together.", "The slab is bare and stoichiometric. A learned potential (PET-OMat) chose its cut and starting positions, from which r²SCAN relaxed it. A reconstruction may have been missed, and no other thickness was tried."], "caution": "The crystal's structure or ground state is in some doubt; see the notes after the results.", "values": {"surface_energy_J_per_m2": 1.68, "work_function_eV": 4.67, "tensile_surface_stress_averaged_over_directions_N_per_m": 1.5, "outer_atoms_move_out_from_slab_middle_A": {"Cu": -0.2}}, "structure": {"cell": {"a": 3.843}, "sites": [["Pd", "1a", 0, 0, 0], ["Cu", "3c", 0, 0.5, 0.5], ["N", "1b", 0.5, 0.5, 0.5]], "relaxed_in": "r²SCAN", "starting_structure": "a calculated one from the Open Quantum Materials Database", "slab": {"atoms": 60, "thickness_A": 16.3, "surface_cell": {"a": 5.44, "b": 7.69, "gamma": 90.0}}}, "ground_state": {"method": "r²SCAN", "program": "dft", "energy_above_hull_meV_per_atom": 131, "magnetic_order": "none"}, "notes_on_the_results": {"notes": ["Another cut of this face gives 1.67 J/m², as the mean of its two sides.", "The remaining notes are on the crystal's structure and ground state.", "The ground state's bands, in r²SCAN, touch or overlap only slightly, and that functional can close a real gap."]}, "run_times": {"this_property": ["The learned potential PET-OMat, first guess at the structure, which DFT may not use (5 atoms): 10 s on 4 vCPUs (AMD EPYC).", "The learned potential PET-OMat, screening and relaxations of candidate slabs, 3 runs (at most 112 atoms): from 36 s (1 face) to 2.3 min (7 faces) on 16 vCPUs, summing to 3.6 min.", "r²SCAN relaxation in a fixed cell, 5 runs (cell with vacuum): from 18 s (20 atoms, 100 k-points, 4 steps) to 84 s (60 atoms, 28 k-points, 5 steps) on 16 vCPUs (AMD EPYC), summing to 3.8 min.", "r²SCAN single point, 7 runs: from 18 s (10 atoms, 1,920 k-points) to 1.9 min (60 atoms, 80 k-points, cell with vacuum) on 16 vCPUs (AMD EPYC), summing to 5.5 min.", "r²SCAN single point, 3 runs (5 atoms): from 14 s (3,825 k-points) to 32 s (3,600 k-points) on 4 vCPUs (AMD EPYC), summing to 61 s.", "Together these used 3.5 vCPU-hours.", "These runs were for 5 cuts of its faces together."]}}